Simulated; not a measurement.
{"material": "amorphous Ta₂O₅", "defect": "H in place of O", "method": "These results are calculated by density functional theory, in the hybrid HSE06 unless a key names another functional. The film is modelled by 6 periodic cells, with no surface, which were chosen from 8 for a low energy and a wide gap. First the learned potential PET-MAD-S 1.6 quenched them from the melt at about 70 K/ps, with springs to keep hot anions from pairing. r²SCAN then aged each by keeping whichever of over 100 local disturbances lowered it, and r²SCAN+rVV10 relaxed it to zero stress. Plain r²SCAN then relaxed its atoms once more. Each site is a random O atom of a cell. The film only relaxes about the defect, and isn't melted or annealed with it, so an impurity that was there during growth may be bonded otherwise. Our plane-wave PAW DFT code relaxed each charge at fixed volume and spin, first in r²SCAN (500 eV) from distorted starts and from the neighbouring charges' structures, and then in HSE06 (450 eV) from the best of those, at Γ. Spin–orbit coupling and zero-point motion are left out. Charged cells have Kumagai and Oba's correction, and vertical levels that of Gake et al., both in our own code, with the film's dielectric constants from perturbation theory in r²SCAN, at Γ in one to three of its cells.", "known_error": "In our tests, mostly on vacancies, H and main-group guests in oxides and nitrides, a site's thermodynamic level in HSE06 moved by 0.05 eV in VASP at the same structures (root mean square), by 0.2 in a cell four times as large, and by 0.2 with 60% more starts, which moved a mean of six sites by 0.1. Most hardly moved, and a few by 1 eV or more. Those starts moved HSE06's vertical levels by 0.4 eV, and formation energies in both HSE06 and r²SCAN by 0.2, apart from two sites in Si₃N₄. Where we compared them, HSE06's gaps of such cells lay from about 1.5 eV under measured ones (SiO₂ and AlN) to about 1 over (Nb₂O₅), so whether a level near an edge is in a real film's gap isn't settled.", "check_against_measurements": "In HSE06, eleven vertical levels in amorphous oxides were 0.9 eV from measured absorption, photoemission and detrapping energies (root mean square), which misses our bar of 0.6, though an absorption also has the attraction that these leave out. The error in a change was 1.2 eV, against 2.1 for predicting none. HSE06's thermodynamic levels in two silicate glasses failed against redox potentials in melts: under 80% of pairs were in order, and changes were worse than predicting none. A melt compensates each charge and these cells don't, and the errors follow the defect's charge, by about 1 eV for each unit.", "definitions": "A level is the Fermi level at which two relaxed charges are equal in energy, whatever barrier lies between them. A vertical level keeps the atoms of its first charge, and has no attraction between electron and hole. Each method's edges are its own highest filled and lowest empty levels of the same cell with nothing added. They can be tail states, and they and the film's own traps can lie on the miscoordinated atoms that a fast quench leaves. U is the level at which a charge gains an electron less that at which it loses one. It is given only at sites where every carrier is on or beside the defect, so its mean needn't be the difference of the mean levels. A carrier counts as spread if under about half of it lies in a sphere of 15 atoms' volume. So small a cell can't hold a shallow, hydrogen-like state. A state with no unpaired electron is spin-restricted. Each method has its own state of each charge, which is the lowest that it found, except that one with a spread carrier has to be 0.7 eV lower to count, and one with a carrier trapped elsewhere 0.5 eV. Charges that weren't tried can be lower, as the film itself can trap further carriers. A bond is any contact within 0.45 Å of the covalent radii's sum that no third atom bridges at over 80°. Formation energies have the Fermi level at the method's own valence edge, and exchange atoms with H₂ molecules and O₂ molecules. They leave out what the glass itself gained, where undoing the defect shows a gain. An atom's spin or share is that in its Voronoi cell.", "charges_tried": ["+1", "0", "−1"], "site": "3 of 6", "place_angstrom": [9.53, 7.35, 7.84], "bonds_of_the_O_that_was_there_in_r2scan": "Ta at 1.96, Ta at 2.04, Ta at 2.12 Å", "the_host_cells_atoms_by_number_of_bonds_in_r2scan": {"O": {"2": 53, "3": 22}, "Ta": {"5": 11, "6": 16, "7": 3}}, "structure_before_relaxing_made_from_the_r2scan_host": {"lattice_angstrom": [[11.624, -0.407, 0.183], [-0.397, 11.579, -0.076], [0.184, -0.077, 10.814]], "positions_angstrom": {"O1": [2.91, 5.74, 5.23], "O2": [9.47, 3.87, 9.41], "O3": [9.46, 6.57, 5.04], "O4": [4.05, 11.35, 11.11], "O5": [1.87, 8.79, 4.01], "O6": [4.8, 4.68, 3.79], "O7": [8.58, 9.22, 6.25], "O8": [9.9, 10.97, 2.96], "O9": [0.18, 5.49, 5.6], "O10": [2.19, 9.93, 1.69], "O11": [-0.23, 8.32, 6.18], "O12": [9.39, 3.57, 1.46], "O13": [-0.16, 4.14, 3.32], "O14": [2.23, 11.22, 5.72], "O15": [3.24, 1.93, 1.43], "O16": [4.48, 6.99, 6.96], "O17": [4.44, 8.81, 9.88], "O18": [5.48, 8.97, 5.09], "O19": [1.56, 3.87, 1.14], "O20": [4.92, 6.21, 9.63], "O21": [5.24, 0.93, 8.6], "O22": [9.74, 9.31, 0.92], "O23": [8.48, 1.84, 3.33], "O24": [10.16, 2.31, 7.24], "O25": [7.59, 8.34, 3.46], "O26": [4.18, 1.59, 3.75], "O27": [10.09, -0.37, 7.92], "O28": [4.41, 3.44, 9.27], "O29": [1.49, 6.33, 2.96], "O30": [11.2, 1.51, 1.53], "O31": [-0.09, 6.08, 8.19], "O32": [5.13, 4.33, 6.66], "O33": [-0.27, 8.4, 2.58], "O34": [5.94, 2.55, 2.35], "O35": [7.23, 10.84, 2.43], "O36": [6.73, 3.68, 8.77], "O37": [1.76, 13.21, -1.05], "O38": [2.32, 7.27, 9.05], "O39": [6.88, 7.98, 7.79], "O40": [6.9, 8.16, 10.64], "O41": [7.65, 4.67, 3.51], "O42": [7.25, 4.02, 0.59], "O43": [9.58, 0.05, 10.85], "O44": [4.47, 10.83, 3.06], "O45": [11.07, 4.9, 0.4], "O46": [9.02, 6.4, 2.07], "O47": [0.69, 7.58, 11.17], "O48": [9.08, 4.74, 6.98], "O49": [2.39, 8.75, 6.8], "O50": [6.99, 10.84, 4.9], "O51": [8.37, 1.56, 9.04], "O52": [4.29, 4.05, 0.85], "O53": [3.9, 2.04, 6.41], "O54": [-0.35, 10.74, 5.89], "O55": [5.95, 5.96, 11.87], "O56": [0.88, 0.93, 7.91], "O57": [3.18, -1.08, 8.9], "O58": [7.08, 11.04, 7.51], "O59": [3.07, 7.34, 1.13], "O60": [5.25, 8.53, 2.11], "O61": [0.72, -0.31, 0.19], "O62": [7.61, 5.75, 9.79], "O63": [0.04, 9.92, 8.49], "O64": [0.96, 2.04, 5.49], "O65": [4.92, 9.73, 7.63], "O66": [6.52, 6.42, 5.03], "O67": [2.02, 0.41, 3.39], "O68": [6.92, -0.78, 10.13], "O69": [1.96, 4.55, 9.61], "O70": [7.03, 2.34, 6.74], "O71": [9.84, 0.5, 5.37], "O72": [8.9, 9.35, 9.11], "O73": [9.72, 6.78, 10.38], "O74": [2.49, 3.43, 3.85], "Ta75": [10.29, 7.63, 1.27], "Ta76": [10.3, 11.22, 1.13], "Ta77": [0.98, 6.12, 9.67], "Ta78": [8.75, 0.09, 3.91], "Ta79": [5.81, 4.73, 10.26], "Ta80": [4.82, 5.68, 5.52], "Ta81": [10.14, 9.24, 7.38], "Ta82": [10.43, 6.03, 6.7], "Ta83": [1.26, 9.54, 5.57], "Ta84": [11.37, 3.35, 1.74], "Ta85": [1.44, 5.05, 4.26], "Ta86": [9.15, 4.9, 10.83], "Ta87": [5.32, 2.56, 7.62], "Ta88": [5.12, -0.74, 9.55], "Ta89": [1.64, 8.18, 2.1], "Ta90": [2.95, 3.08, 10.59], "Ta91": [7.98, 7.63, 9.27], "Ta92": [4.91, 7.6, 0.51], "Ta93": [6.03, 9.7, 3.36], "Ta94": [8.53, -0.27, 9.2], "Ta95": [7.65, 3.27, 2.39], "Ta96": [1.54, -0.26, 9.19], "Ta97": [6.67, 9.5, 6.53], "Ta98": [4.18, 3.25, 2.73], "Ta99": [2.67, 1.37, 5.02], "Ta100": [3.47, 0.06, 2.2], "Ta101": [11.16, 0.83, 6.7], "Ta102": [8.04, 6.6, 3.88], "Ta103": [8.47, 3.08, 7.84], "Ta104": [3.69, 8.22, 8.07], "H105": [9.53, 7.35, 7.84]}}, "gap_in_hse06_ev": 4.79, "gap_in_r2scan_ev": 3.71, "levels": [{"charges": "+1/0", "above_valence_edge_in_hse06_ev": 4.39, "below_conduction_edge_in_hse06_ev": 0.41, "above_valence_edge_in_r2scan_ev": 3.62, "notes_on_hse06": ["Here the spin changes on the atoms beside the H, and hardly on the H itself."]}, {"charges": "0/−1", "above_valence_edge_in_hse06_ev": 4.63, "below_conduction_edge_in_hse06_ev": 0.16, "above_valence_edge_in_r2scan_ev": 3.73, "notes_on_hse06": ["Here a carrier lies mainly on the film's atoms beyond the defect's first neighbours at charge −1, in a trap that the film has anyway or that the defect made."]}], "vertical_levels": [{"from_charge": "0", "to_charge": "+1", "above_valence_edge_in_hse06_ev": 3.53, "below_conduction_edge_in_hse06_ev": 1.26}], "states_in_hse06": [{"charge": "+1", "unpaired_electrons": 0, "lowest_of_the_charges_tried_at_fermi_levels": "below 4.39 eV", "formation_energy_in_hse06_ev": 0.67, "formation_energy_in_r2scan_ev": 1.59, "correction_included_in_hse06_ev": 0.01, "bonds_of_the_added_H": "Ta at 2.00, Ta at 2.02, Ta at 2.25 Å", "unpaired_electrons_tried_in_either_method": [0], "starts": {"HSE06": 1, "r²SCAN": 6}, "largest_force_ev_per_angstrom": 0.02, "relaxed_positions_of_atoms_that_moved_over_0.15_angstrom": {"O48": [9.08, 4.85, 7.09]}}, {"charge": "0", "unpaired_electrons": 1, "carriers": "on or beside the defect", "lowest_of_the_charges_tried_at_fermi_levels": "above 4.39 eV and below 4.63 eV", "formation_energy_in_hse06_ev": 5.05, "formation_energy_in_r2scan_ev": 5.21, "bonds_of_the_added_H": "Ta at 1.96, Ta at 1.98, Ta at 2.23 Å", "atoms_with_most_spin": [{"atom": "Ta82", "spin": 0.55, "from_the_added_atom_angstrom": 2.0, "bonds": "O at 1.92, O at 1.95, H at 1.96, O at 2.05, O at 2.06, O at 2.08 Å"}], "other_minima": [{"uncorrected_energy_over_this_in_hse06_ev": 0.14, "unpaired_electrons": 1, "carriers": "some trapped elsewhere in the film"}], "unpaired_electrons_tried_in_either_method": [1], "starts": {"HSE06": 2, "r²SCAN": 6}, "largest_force_ev_per_angstrom": 0.022, "relaxed_positions_of_atoms_that_moved_over_0.15_angstrom": {"O48": [9.02, 4.86, 7.09]}}, {"charge": "−1", "unpaired_electrons": 0, "carriers": "some trapped elsewhere in the film", "lowest_of_the_charges_tried_at_fermi_levels": "above 4.63 eV", "formation_energy_in_hse06_ev": 9.69, "formation_energy_in_r2scan_ev": 8.94, "correction_included_in_hse06_ev": 0.13, "bonds_of_the_added_H": "Ta at 1.99, Ta at 2.02, Ta at 2.26 Å", "trapped_pairs": [{"what": "a pair of electrons", "mainly_on": [{"atom": "Ta86", "share": 0.31, "from_the_added_atom_angstrom": 4.0, "bonds": "O at 1.93, O at 2.04, O at 2.07, O at 2.10, O at 2.15, O at 2.21, O at 2.27 Å"}, {"atom": "Ta75", "share": 0.23, "from_the_added_atom_angstrom": 4.4, "bonds": "O at 1.89, O at 1.90, O at 1.96, O at 2.03, O at 2.06 Å"}]}], "other_minima": [{"uncorrected_energy_over_this_in_hse06_ev": 0.09, "unpaired_electrons": 2}, {"uncorrected_energy_over_this_in_hse06_ev": 0.59, "unpaired_electrons": 0, "carriers": "on or beside the defect"}], "unpaired_electrons_tried_in_either_method": [0, 2], "starts": {"HSE06": 5, "r²SCAN": 14}, "largest_force_ev_per_angstrom": 0.029, "relaxed_positions_of_atoms_that_moved_over_0.15_angstrom": {"O1": [2.82, 5.56, 5.37], "O12": [9.46, 3.78, 1.63], "O13": [-0.07, 4.02, 3.25], "O22": [9.84, 9.22, 0.84], "O30": [11.11, 1.45, 1.41], "O45": [11.16, 4.65, 0.16], "O46": [8.75, 6.44, 2.05], "O47": [0.68, 7.34, 11.22], "O48": [9.09, 4.9, 7.08], "O73": [9.67, 6.93, 10.21], "Ta75": [10.25, 7.42, 1.27], "Ta76": [10.27, 11.05, 1.07], "Ta86": [9.2, 5.11, 10.99], "Ta103": [8.56, 3.21, 8.01]}}]}